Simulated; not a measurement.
{"formula": "Ba2Pt2Sn", "space_group": "Immm", "property": "Bader charges", "method": {"name": "r²SCAN, with Bader's analysis of the density", "program": "our DFT code", "known_error": "In our tests on over 100 crystals, our DFT code's and VASP's mean charges of an element differed by 0.01 e in the median, and by about 0.3 e at most, in perchlorates, where our DFT code's match a calculation with all the electrons."}, "notes": ["A Bader charge is not an oxidation state: in a salt it's usually smaller, and in an alloy it also counts how the atoms share the space.", "Our own script averages the atoms' charges, and gives any maximum of the density on a bond between two like atoms of a non-metal or metalloid to those atoms.", "Electrons between the atoms, as in an electride, count as an atom's unless the density has a maximum there.", "The values leave out spin–orbit coupling."], "structure": {"cell": {"a": 4.64, "b": 5.922, "c": 10.047}, "sites": [["Ba", "4i", 0, 0, 0.3018], ["Pt", "4g", 0, 0.2615, 0], ["Sn", "2b", 0, 0.5, 0.5]], "relaxed_in": "r²SCAN", "starting_structure": "a calculated one from the Alexandria database"}, "values": {"mean_charges_e": {"Ba": 1.22, "Pt": -1.11, "Sn": -0.21}, "mean_basin_volumes_Å3": {"Ba": 26.6, "Pt": 27.9, "Sn": 29.0}}, "ground_state": {"method": "r²SCAN", "program": "our DFT code", "energy_above_hull_meV_per_atom": 83, "magnetic_order": "none"}, "run_times": {"this_property": ["Our DFT code, r²SCAN single point with Bader charges (5 atoms, 784 k-points): 14 s on 4 vCPUs (AMD EPYC)."]}}